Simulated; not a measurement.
{"formula": "SrCaMnGaO5", "space_group": "C2", "property": "dielectric response", "method": {"name": "r²SCAN+U (U = 1.7 eV on Mn) finite displacements for the vibrations and the Born charges, by forces and Berry phases, and HSE06 perturbation theory for the electronic permittivity, at 0 K, in its magnetic order", "program": "dft", "known_error": "In our tests of this method on magnetic insulators in which HSE06 gave a value, most of them with a U, the electronic permittivity was typically 5% from the measured one (12 crystals, whose mean errors reached 10%), and the static one typically 7% (15, many measured at room temperature, whose mean errors reached 21%)."}, "notes": ["The indices and the reflectance, at normal incidence, hold well below the gap and above the vibrations, and the polarisability is by Clausius and Mossotti's relation. A single permittivity is a mean over directions, and the single index and the reflectance follow from the mean electronic permittivity. The principal indices are listed lowest first, and the birefringence is their spread.", "Tensors have x along a and y in the plane of a and b, and a Born tensor is that of the atom at its site's listed position, with a row for each direction of the field. An element's sites are numbered in the structure's order.", "The listed frequencies are harmonic, at Γ and transverse, with each degenerate set given once. Stability away from Γ wasn't calculated.", "The static permittivity is for a cell that keeps its shape, so it leaves out any part from a piezoelectric strain.", "The remaining notes are on the crystal's structure and ground state.", "In our tests on oxides, the gap in r²SCAN with a U missed measured ones by 0.5 eV on average, and was about as often too wide as too narrow.", "r²SCAN+U can choose the wrong magnetic order, or give one to a crystal that really has none."], "caution": "Some of these results are doubtful; see the notes after them.", "structure": {"cell": {"a": 16.668, "b": 5.318, "c": 5.486, "beta": 108.98}, "sites": [["Sr", "4c", 0.1153, 0, 0.0989], ["Ca", "4c", 0.1075, 0.5091, 0.6303], ["Mn", "2a", 0, 0.497, 0], ["Mn", "2b", 0, 0.9973, 0.5], ["Ga", "4c", 0.2498, 0.0369, 0.6825], ["O", "4c", 0.0076, 0.2517, 0.2631], ["O", "4c", 0.0076, 0.7443, 0.258], ["O", "4c", 0.1441, 0.9514, 0.6841], ["O", "4c", 0.1464, 0.4844, 0.076], ["O", "4c", 0.2398, 0.3871, 0.6173]], "relaxed_in": "r²SCAN+U (U = 1.7 eV on Mn)", "starting_structure": "a calculated one from the Materials Project"}, "values": {"static_permittivity": 13.6, "electronic_permittivity": 3.93, "ionic_permittivity": 9.66, "refractive_index": 1.98, "principal_refractive_indices": [1.919, 2.007, 2.021], "birefringence": 0.102, "reflectance_below_the_gap": 0.109, "electronic_polarisability_Å3_per_formula_unit": 13.6, "static_permittivity_tensor": [[12.5, 0, -0.2], [0, 15.2, 0], [-0.2, 0, 13.1]], "electronic_permittivity_tensor": [[3.72, 0, -0.11], [0, 4.03, 0], [-0.11, 0, 4.05]], "born_charges_e": [{"site": "Sr", "mean": 2.45, "tensor": [[2.42, -0.05, -0.04], [-0.07, 2.42, -0.04], [0.04, -0.01, 2.51]]}, {"site": "Ca", "mean": 2.4, "tensor": [[2.41, -0.03, 0.04], [-0.09, 2.36, 0.03], [-0.07, 0, 2.44]]}, {"site": "Mn1", "mean": 4.01, "tensor": [[2.89, 0, -0.9], [0, 4.37, 0], [-0.45, 0, 4.76]]}, {"site": "Mn2", "mean": 4.02, "tensor": [[3.03, 0, -0.51], [0, 4.48, 0], [-0.93, 0, 4.56]]}, {"site": "Ga", "mean": 2.67, "tensor": [[2.93, 0.09, 0.26], [-0.09, 2.64, 0.18], [0.23, -0.04, 2.44]]}, {"site": "O1", "mean": -2.56, "tensor": [[-1.75, -0.42, 0.48], [-0.43, -2.93, 1.33], [0.48, 1.28, -3.0]]}, {"site": "O2", "mean": -2.58, "tensor": [[-1.81, 0.42, 0.48], [0.44, -2.89, -1.33], [0.49, -1.3, -3.05]]}, {"site": "O3", "mean": -2.14, "tensor": [[-2.77, -0.19, -0.02], [-0.18, -1.83, -0.06], [0.05, 0.01, -1.83]]}, {"site": "O4", "mean": -2.15, "tensor": [[-2.34, -0.06, -0.48], [-0.09, -1.85, -0.03], [-0.54, -0.07, -2.25]]}, {"site": "O5", "mean": -2.1, "tensor": [[-2.05, -0.1, 0], [-0.09, -2.34, 0.41], [0.01, 0.37, -1.91]]}], "infrared_active_frequencies_cm-1": [116, 118, 130, 135, 138, 149, 155, 161, 167, 169, 171, 180, 180, 186, 205, 206, 215, 221, 229, 243, 247, 258, 267, 272, 275, 283, 286, 289, 293, 340, 341, 348, 352, 357, 379, 406, 406, 423, 438, 464, 478, 482, 576, 582, 598, 598, 634, 663, 679, 691, 770], "permittivity_that_each_adds": [0.48, 0.01, 0.15, 0.05, 0.13, 0.09, 0.41, 0.05, 0.0, 0.14, 0.11, 0.07, 0.01, 0.07, 0.32, 0.99, 0.14, 0.01, 0.34, 0.2, 0.38, 0.41, 0.02, 0.0, 0.02, 0.03, 0.62, 0.29, 0.03, 1.1, 0.0, 0.1, 0.48, 0.76, 0.08, 0.03, 0.0, 0.09, 0.05, 0.0, 0.0, 0.05, 0.28, 0.5, 0.3, 0.09, 0.01, 0.18, 0.0, 0.0, 0.0], "other_optical_frequencies_cm-1": [], "highest_polar_longitudinal_frequency_cm-1": 770}, "ground_state": {"method": "r²SCAN+U", "program": "dft", "energy_above_hull_meV_per_atom": 1, "magnetic_order": "ferrimagnetic"}, "notes_on_the_results": {"notes": ["Those differ slightly, which adds to the error of any difference between the runs, and can by itself fail a check.", "Perturbation theory here doesn't take r²SCAN with spin, so the electronic permittivity is HSE06's, on the same structure. The field's k-mesh was a little too coarse. So HSE06's response is corrected by half of the change that PBEsol+U shows from that mesh to a converged one, since HSE06's electronic permittivity changed by about that share in our tests. Uncorrected, the mean electronic permittivity is 3.88.", "Of the 9.66 that the ions add to the mean permittivity, 1.10 comes from the vibration at 340 cm⁻¹ (kinetic energy 74% O, 12% Ga and 11% Mn) and 0.99 from that at 206 cm⁻¹ (54% Ca, 21% Mn and 20% O). The lowest vibration that adds 0.1 or more is at 116 cm⁻¹ (38% Sr, 34% Ga and 22% O), and adds 0.48. The polar vibrations' mean frequency, weighted by what each adds and taken over inverse squares, is 228 cm⁻¹.", "The lowest optical vibration's kinetic energy is 38% Sr, 34% Ga and 22% O, and the highest one's 99% O.", "Where the gap without exact exchange is narrow or closed, as it is here, HSE06's electronic permittivity can be far off.", "Whether it has a gap depends on its magnetic state, since it is a metal in at least one other that was tried.", "For comparison, the crystal was relaxed again and calculated wholly in PBEsol, with a U of 3.9 eV on Mn. Its volume there is 0.8% smaller. Its gap on the k-mesh is then 1.22 eV. That gives a mean electronic permittivity of 4.69 and a static one of 14.8, with the lowest vibration at 103 cm⁻¹. That relaxation, and any run in PBEsol with phonons or Berry phases, count in this record's times, but not in its values.", "The remaining notes are on the crystal's structure and ground state.", "Its opposed Mn moments are equal, as in an antiferromagnet, and it counts as ferrimagnetic only because no symmetry relates their sites.", "Against the structure on which the magnetic orders were first compared, the lowest one's relaxation strains the crystal by up to 2.4% and shifts atoms by up to 0.05 Å."]}, "run_times": {"this_property": ["r²SCAN+U finite-difference Γ-point phonons with their ground state (18 atoms, 64 k-points, spin-polarised): 12 min on 16 vCPUs (Intel Xeon).", "r²SCAN+U single point with Berry-phase polarisation, 55 runs (18 atoms, 6×6×6 k-mesh, spin-polarised): 40 s to 1.8 min each on 16 vCPUs, summing to 64 min.", "HSE06 single point (18 atoms, 24 k-points, spin-polarised): 6.2 min on 16 vCPUs (Intel Xeon).", "HSE06 DFPT permittivity and Born charges with their ground state (18 atoms, 24 k-points, spin-polarised): 20 min on 32 vCPUs (Intel Xeon).", "PBEsol+U single point, 6 runs (18 atoms, spin-polarised): from 8 s (24 k-points, light settings) to 47 s (36 k-points) on 4 vCPUs, summing to 2.1 min.", "PBEsol+U single point, 2 runs (18 atoms, 200 k-points, spin-polarised): 14 to 42 s each on 16 vCPUs.", "PBEsol+U search for the lowest filling of the orbitals, 3 runs (18 atoms, 15 k-points, spin-polarised, light settings): 8 to 24 s each on 4 vCPUs, summing to 47 s.", "PBEsol+U single point with band energies, 6 runs (18 atoms, 200 k-points, spin-polarised): from 16 s (bands at 11 k-points) to 96 s (bands at 106 k-points) on 16 vCPUs, summing to 4.3 min.", "PBEsol+U DFPT permittivity and Born charges with their ground state (18 atoms, 24 k-points, spin-polarised): 2.0 min on 16 vCPUs (Intel Xeon).", "PBEsol+U DFPT permittivity and Born charges with their ground state (18 atoms, 96 k-points, further k-points of its own for the field's response, spin-polarised): 2.6 min on 16 vCPUs (Intel Xeon).", "PBEsol+U relaxation (18 atoms, 36 k-points, spin-polarised, 5 steps): 9 s on 16 vCPUs (AMD EPYC).", "PBEsol+U DFPT Γ-point phonons, permittivity and Born charges with their ground state (18 atoms, 96 k-points, further k-points of its own for the field's response, spin-polarised): 5.0 min on 16 vCPUs (Intel Xeon).", "Together these used 37 vCPU-hours."]}}